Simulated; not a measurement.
{"formula": "V3Ru", "space_group": "Fm-3m", "property": "orbital make-up of the electronic states", "method": {"name": "r²SCAN, with Löwdin's projections of the states", "program": "our DFT code", "known_error": "In our tests on 61 crystals, our DFT code and VASP agreed within 0.05 eV on a centre and 1 point on a share nine times in ten, but another choice of orbitals often changes a share by 10 to 60% of itself, and typically moves a centre by 0.1 eV, or by 0.3 for an early metal's d and 0.7 for a metal's p."}, "notes": ["Our DFT code projects the states on free atoms' orbitals, made orthogonal by Löwdin's method, and our own script averages over energy, so counts and shares are approximate.", "A shell's centre is the mean energy of the middle 80% of its filled states, over all its element's atoms, and its marks are the means around their 10% and 90% points. Its count includes its share of the bonds, so a formally empty shell has one too.", "Energies are from the Fermi level, and states are counted down to −12 eV, or −17 for V 3d. A shell may have gaps between its marks, so its centre is a mean and needn't be a level. Weight in a distant band can pull a mark far out, and the centre too.", "Densities of states are of both spins, and are converged to about 5%, except beside narrow peaks and in dips. Those at the Fermi level are averaged over about 0.1 eV, so beside a steep edge they take in its tail.", "The rest of the states lies in shells that aren't named, such as most elements' outer s, or in no orbital, as between the atoms. Most metals' empty p shells aren't projected on, so their neighbours' counts and shares take in part of that weight."], "caution": "The crystal's structure or ground state is in some doubt; see the notes after the results.", "values": {"filled_shells": {"V 3d": {"electrons_per_atom": 3.9, "centre_eV": -1.74, "lower_mark_eV": -4.0, "upper_mark_eV": -0.4}, "Ru 4d": {"electrons_per_atom": 7.3, "centre_eV": -3.36, "lower_mark_eV": -4.4, "upper_mark_eV": -1.7}}, "states_at_the_fermi_level_per_eV_per_atom": 0.51, "mean_states_per_eV_per_atom_in_ranges_from_the_fermi_level": {"−1.5 to 0 eV": 1.36, "−0.3 to 0 eV": 0.69, "0 to 0.3 eV": 0.47, "0 to 1.5 eV": 1.11}, "shares_at_the_fermi_level_percent": {"V 3d": 71, "Ru 4d": 13, "the rest": 17}, "states_at_the_fermi_level_per_eV_per_atom_of_its_element": {"V 3d": 0.48, "Ru 4d": 0.26}}, "structure": {"cell": {"a": 5.945}, "sites": [["V", "4a", 0, 0, 0], ["V", "8c", 0.25, 0.25, 0.25], ["Ru", "4b", 0.5, 0.5, 0.5]], "relaxed_in": "r²SCAN", "starting_structure": "a calculated one from the Materials Project"}, "ground_state": {"method": "r²SCAN", "program": "our DFT code", "energy_above_hull_meV_per_atom": 18, "magnetic_order": "none"}, "notes_on_the_results": {"notes": ["Within 1.5 eV of the Fermi level the density of states, per eV and atom and averaged over about 0.1 eV, is highest (2.26) at +1.45 eV. Within 1.5 eV of the Fermi level it is lowest (0.46) at +0.20 eV.", "The remaining notes are on the crystal's structure and ground state.", "The crystal lies 18 meV per atom above another structure of this formula, one built by analogy with a form of Re₃Ru, in space group Immm."]}, "run_times": {"this_property": ["Our DFT code, r²SCAN single point with density of states (4 atoms, 10×10×10 k-mesh, 19×19×19 k-mesh for the density of states): 16 s on 4 vCPUs (Intel Xeon)."]}}